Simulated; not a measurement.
{"series": "Au adatoms on metals' close-packed faces", "what_changes": "the substrate's metal", "about": "These values are gathered from the members' own records, and the series may have further members that aren't given here. A pair of members is compared in the methods that have both. The methods disagree on it if two put it in opposite orders, each by more than any stated margin, and it's otherwise too close to tell if one is within that margin. Signs are counted likewise. A percentage is null where the mean size is within the margin. Agreement between methods doesn't show that they're right.", "quantities": [{"quantity": "barrier for hopping, in the easiest direction, in eV", "methods_and_checks": ["Plane-wave PAW in the DFT code. Sites and paths were searched on a learned potential that was corrected to each member's first method, and were converged in every semilocal one, while any hybrid's values are single points. A barrier for hopping is the highest saddle on the lowest route that was found from the adatom's lowest site to a copy of it, less that site's energy. On flat faces, mostly of metals, r²SCAN+rVV10's barriers have a median error of 26% against 87 measurements, which misses our mark of 20%."], "members": [{"member": "Mg(0001)", "r²SCAN+rVV10": 0.039, "PBEsol": 0.021, "RPBE": 0.049}, {"member": "Al(111)", "r²SCAN+rVV10": 0.134, "PBEsol": 0.101, "RPBE": 0.127}, {"member": "Ti(0001)", "note": "Its own record lists a doubt.", "PBEsol": 0.108, "r²SCAN+rVV10": 0.097, "RPBE": 0.097}, {"member": "Co(0001)", "RPBE": 0.073, "r²SCAN+rVV10": 0.093}, {"member": "fcc Co(111)", "RPBE": 0.073, "r²SCAN+rVV10": 0.084}, {"member": "Ni(111)", "RPBE": 0.077, "r²SCAN+rVV10": 0.099}, {"member": "Cu(111)", "r²SCAN+rVV10": 0.063, "PBEsol": 0.063, "RPBE": 0.061}, {"member": "Zn(0001)", "r²SCAN+rVV10": 0.118, "PBEsol": 0.101, "RPBE": 0.114}, {"member": "Zr(0001)", "note": "Its own record lists a doubt.", "PBEsol": 0.124, "r²SCAN+rVV10": 0.148, "RPBE": 0.139}, {"member": "Ru(0001)", "note": "Its own record lists a doubt.", "r²SCAN+rVV10": 0.111, "PBEsol": 0.116, "RPBE": 0.089}, {"member": "Rh(111)", "note": "Its own record lists a doubt.", "PBEsol": 0.139, "r²SCAN+rVV10": 0.131, "RPBE": 0.109}, {"member": "Pd(111)", "note": "Its own record lists a doubt.", "PBEsol": 0.137, "r²SCAN+rVV10": 0.132, "RPBE": 0.11}, {"member": "Ag(111)", "r²SCAN+rVV10": 0.08, "PBEsol": 0.089, "RPBE": 0.078}, {"member": "Hf(0001)", "note": "Its own record lists a doubt.", "PBEsol": 0.214, "r²SCAN+rVV10": 0.235, "RPBE": 0.208}, {"member": "Re(0001)", "r²SCAN+rVV10": 0.232, "PBEsol": 0.235, "RPBE": 0.18}, {"member": "Os(0001)", "r²SCAN+rVV10": 0.131, "PBEsol": 0.138, "RPBE": 0.104}, {"member": "Ir(111)", "r²SCAN+rVV10": 0.172, "PBEsol": 0.174, "RPBE": 0.136}, {"member": "Pt(111)", "note": "Its own record lists a doubt.", "r²SCAN+rVV10": 0.215, "PBEsol": 0.208, "RPBE": 0.171}, {"member": "Au(111)", "r²SCAN+rVV10": 0.131, "PBEsol": 0.142, "RPBE": 0.117}], "agreement": {"margin": 0.02, "RPBE against r²SCAN+rVV10": {"on_each_member's_sign": {"agree": 19, "disagree": 0}, "on_each_pair's_order": {"agree": 115, "disagree": 0, "too_close_to_tell": 56}, "mean_difference": -0.0175, "mean_absolute_difference_as_percent_of_the_mean_size": 14.4, "mean_absolute_difference_in_changes_between_members_as_percent_of_their_mean_size": 29.9}, "PBEsol against r²SCAN+rVV10": {"on_each_member's_sign": {"agree": 16, "disagree": 0}, "on_each_pair's_order": {"agree": 83, "disagree": 0, "too_close_to_tell": 37}, "mean_difference": -0.00369, "mean_absolute_difference_as_percent_of_the_mean_size": 8.3, "mean_absolute_difference_in_changes_between_members_as_percent_of_their_mean_size": 25.2}}}, {"quantity": "barrier for exchange with a surface atom, in eV", "methods_and_checks": ["Plane-wave PAW in the DFT code. Sites and paths were searched on a learned potential that was corrected to each member's first method, and were converged in every semilocal one, while any hybrid's values are single points. In an exchange the adatom takes a surface atom's place, and that atom becomes the adatom. On flat faces, mostly of metals, r²SCAN+rVV10's barriers have a median error of 26% against 87 measurements, which misses our mark of 20%."], "members": [{"member": "Mg(0001)", "r²SCAN+rVV10": 0.569, "PBEsol": 0.459, "RPBE": 0.555}, {"member": "Al(111)", "r²SCAN+rVV10": 0.622, "PBEsol": 0.549, "RPBE": 0.552}, {"member": "Zn(0001)", "r²SCAN+rVV10": 0.696, "PBEsol": 0.618, "RPBE": 0.569}], "agreement": {"margin": 0.02, "all methods": {"on_each_member's_sign": {"agree": 3, "disagree": 0}, "on_each_pair's_order": {"agree": 0, "disagree": 0, "too_close_to_tell": 3}}, "PBEsol against r²SCAN+rVV10": {"on_each_member's_sign": {"agree": 3, "disagree": 0}, "on_each_pair's_order": {"agree": 3, "disagree": 0}, "mean_difference": -0.087, "mean_absolute_difference_as_percent_of_the_mean_size": 13.8, "mean_absolute_difference_in_changes_between_members_as_percent_of_their_mean_size": 29.1}, "RPBE against r²SCAN+rVV10": {"on_each_member's_sign": {"agree": 3, "disagree": 0}, "on_each_pair's_order": {"agree": 0, "disagree": 0, "too_close_to_tell": 3}, "mean_difference": -0.0703, "mean_absolute_difference_as_percent_of_the_mean_size": 11.2, "mean_absolute_difference_in_changes_between_members_as_percent_of_their_mean_size": 89.0}}}, {"quantity": "adsorption energy, in eV", "methods_and_checks": ["Plane-wave PAW in the DFT code. Sites and paths were searched on a learned potential that was corrected to each member's first method, and were converged in every semilocal one, while any hybrid's values are single points. An adsorption energy is from the clean slab and the free atom, and is negative where the atom binds. Against 26 measured adsorption energies of metal atoms, nearly all on metals, r²SCAN+rVV10's median error is 26% (0.53 eV; always guessing the measured median gives 15%), and it binds too strongly in 21. That misses our mark of 10%."], "members": [{"member": "Mg(0001)", "r²SCAN+rVV10": -3.706, "PBEsol": -3.706, "RPBE": -2.965}, {"member": "Al(111)", "r²SCAN+rVV10": -3.699, "PBEsol": -3.773, "RPBE": -2.879}, {"member": "Ti(0001)", "note": "Its own record lists a doubt.", "PBEsol": -4.695, "r²SCAN+rVV10": -4.433, "RPBE": -3.646}, {"member": "Co(0001)", "RPBE": -2.589, "r²SCAN+rVV10": -3.606}, {"member": "fcc Co(111)", "RPBE": -2.611, "r²SCAN+rVV10": -3.662}, {"member": "Ni(111)", "RPBE": -2.543, "r²SCAN+rVV10": -3.591}, {"member": "Cu(111)", "r²SCAN+rVV10": -3.461, "PBEsol": -3.322, "RPBE": -2.457}, {"member": "Zn(0001)", "r²SCAN+rVV10": -2.839, "PBEsol": -2.841, "RPBE": -2.106}, {"member": "Zr(0001)", "note": "Its own record lists a doubt.", "PBEsol": -4.695, "r²SCAN+rVV10": -4.661, "RPBE": -3.778}, {"member": "Ru(0001)", "note": "Its own record lists a doubt.", "r²SCAN+rVV10": -3.76, "PBEsol": -3.68, "RPBE": -2.755}, {"member": "Rh(111)", "note": "Its own record lists a doubt.", "PBEsol": -3.373, "r²SCAN+rVV10": -3.466, "RPBE": -2.445}, {"member": "Pd(111)", "note": "Its own record lists a doubt.", "PBEsol": -3.155, "r²SCAN+rVV10": -3.272, "RPBE": -2.239}, {"member": "Ag(111)", "r²SCAN+rVV10": -3.099, "PBEsol": -2.984, "RPBE": -2.129}, {"member": "Hf(0001)", "note": "Its own record lists a doubt.", "PBEsol": -4.836, "r²SCAN+rVV10": -4.885, "RPBE": -3.906}, {"member": "Re(0001)", "r²SCAN+rVV10": -3.928, "PBEsol": -3.834, "RPBE": -2.908}, {"member": "Os(0001)", "r²SCAN+rVV10": -3.784, "PBEsol": -3.721, "RPBE": -2.776}, {"member": "Ir(111)", "r²SCAN+rVV10": -3.448, "PBEsol": -3.362, "RPBE": -2.415}, {"member": "Pt(111)", "note": "Its own record lists a doubt.", "r²SCAN+rVV10": -3.359, "PBEsol": -3.222, "RPBE": -2.314}, {"member": "Au(111)", "r²SCAN+rVV10": -2.966, "PBEsol": -2.894, "RPBE": -1.977}], "agreement": {"margin": 0.02, "all methods": {"on_each_member's_sign": {"agree": 19, "disagree": 0}, "on_each_pair's_order": {"agree": 159, "disagree": 8, "too_close_to_tell": 4}}, "RPBE against r²SCAN+rVV10": {"on_each_member's_sign": {"agree": 19, "disagree": 0}, "on_each_pair's_order": {"agree": 160, "disagree": 6, "too_close_to_tell": 5}, "mean_difference": 0.957, "mean_absolute_difference_as_percent_of_the_mean_size": 26.1, "mean_absolute_difference_in_changes_between_members_as_percent_of_their_mean_size": 19.1}, "PBEsol against r²SCAN+rVV10": {"on_each_member's_sign": {"agree": 16, "disagree": 0}, "on_each_pair's_order": {"agree": 111, "disagree": 3, "too_close_to_tell": 6}, "mean_difference": 0.0421, "mean_absolute_difference_as_percent_of_the_mean_size": 2.4, "mean_absolute_difference_in_changes_between_members_as_percent_of_their_mean_size": 15.8}}}]}